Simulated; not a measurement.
{"formula": "La2Rh2Sn", "space_group": "P4/mbm", "property": "optical response and colour of a metal", "method": {"name": "r²SCAN", "program": "dft", "known_error": "In our tests on 21 metals, its reflectance near 633 nm missed the measured one by 4 percentage points in the median, but by 19 to 28 in copper, TiN and AuAl₂, and in an earlier test by 38 in VN."}, "notes": ["The spectrum is that of independent particles, without local fields or spin–orbit coupling. The free electrons' damping isn't calculated, but taken as 0.1 eV. The transitions between bands are smeared by 0.1 eV, and their lifetimes, which would smooth peaks and dips, are left out.", "A reflectance is a flat surface's at normal incidence, and the colour is that of its mirror reflection in daylight. They and ε are means over polarisations. The film is free-standing and has that mean ε, and the sunlight is AM1.5G. The sphere is far smaller than the wavelength, and a value for a range is a mean over photon energy.", "r²SCAN misplaces the f levels of La, so the transitions from or to them are unreliable.", "The lowest plasmon is taken as the first energy at which ε₁ rises through zero with an ε₂ under 2, or under 5 if that zero is sharp. The strongest peak of energy loss can lie far higher. Over 8 eV ε₁ often grazes zero, so the plasmon can be many eV wide, and another zero could have counted. Its energy hasn't been tested against measurement."], "caution": "The crystal's structure or ground state is in some doubt; see the notes after the results.", "structure": {"cell": {"a": 7.63, "c": 3.996}, "sites": [["La", "4g", 0.1731, 0.6731, 0], ["Rh", "4h", 0.3633, 0.8633, 0.5], ["Sn", "2b", 0, 0, 0.5]], "relaxed_in": "r²SCAN", "starting_structure": "a calculated one from the Alexandria database"}, "values": {"unscreened_plasma_energy_of_free_electrons_eV": 3.47, "least_unscreened_plasma_energy_over_polarisations_eV": 3.33, "polarisation_of_plasmon_and_onset": "along c", "lowest_plasmon_eV": 12.72, "interband_onset_eV": null, "reflectance_percent": {"450 nm": 52, "550 nm": 49, "633 nm": 54, "650 nm": 57}, "permittivity_at_633_nm": {"ε1": -3.0, "ε2": 17}, "interband_ε2": {"0.5 eV": 80, "0.75 eV": 44, "1 eV": 35, "1.25 eV": 32, "1.5 eV": 29, "2 eV": 16, "3 eV": 15, "5 eV": 8.6}, "plasmonic_quality_−ε1/ε2_at_633_nm": 0.18, "colour_CIELAB": {"L*": 76, "a*": 2, "b*": -1, "C*": 3}, "sunlight_absorbed_by_an_opaque_piece_percent": 42, "daylight_through_a_10_nm_film_percent": 26, "width_of_hyperbolic_range_eV": 0.0, "absorption_of_a_small_sphere_in_water_um2_per_um3": {"400 to 700 nm": 15, "700 to 1350 nm": 4.9}, "mean_interband_ε2_from_800_to_2500_nm": 40}, "ground_state": {"method": "r²SCAN", "program": "dft", "energy_above_hull_meV_per_atom": 47, "magnetic_order": "none"}, "notes_on_the_results": {"notes": ["The free electrons' plasma energy is 3.47 eV (3.3 across c and 3.7 along c). The plasmon is given for light polarised along c, where the crystal conducts best. That polarisation's ε₁ first rises through zero at 0.76 eV, but with an ε₂ of 45 that is too damped to count as a plasmon. The lowest zero that is sharp, or has little loss, is the plasmon at 12.72 eV.", "For light polarised along c, the ε₂ of the transitions between bands is already over 1 at 0.3 eV, the lowest energy that is looked at, so no onset is given. A clear window, in which it stays under 1 just above the plasmon, is looked for only where the plasmon lies under 5 eV.", "At 633 nm, depending on the polarisation, it reflects 53% across c and 58% along c, a contrast of 6 points by the unrounded values.", "The absorption of a small sphere of it in water has no strong, clear peak between 0.5 and 5 eV, but rises to 62 μm² per μm³ by 5 eV. The sphere's plasmon needs ε₁ near −3.5 and a small ε₂.", "From 0.77 eV to 1.68 eV, ε₁ is negative for one polarisation and positive for another, and that is the widest of several such stretches. But to count as hyperbolic it has to be larger in size than ε₂ in both, and no such range is 0.05 eV wide. Within that stretch it comes nearest at 1.28 eV, where ε is −4.6 + 30i across c and 6.1 + 35i along c.", "The remaining notes are on the crystal's structure and ground state.", "Another structure of this formula, one from Alexandria in space group C2/c, lies 41 meV per atom below the crystal."]}, "run_times": {"this_property": ["r²SCAN single point with independent-particle optics (10 atoms, 252 k-points, 63-point k-mesh for the optics, 206 bands, k·p interpolation between the k-points): 2.3 min on 4 vCPUs (Intel Xeon)."]}}